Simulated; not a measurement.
{"title": "Li dissolved in V₂N", "series": ["Guests in V₂N, between the sites", "Guests in V₂N, on the V site", "Li in conducting nitrides, between the sites", "Li in conducting nitrides, on a metal's site"], "method": "Plane-wave PAW DFT in our DFT code, in a neutral periodic cell of the ideal crystal, of fixed size, at 0 K, with no zero-point energy or spin–orbit coupling. The learned potential PET-MAD-S 1.6 proposed starting structures, and gives none of the values. r²SCAN relaxed them with quicker settings: a 2×2×2 k-mesh, a smearing of 0.2 eV, coarser grids, larger cores for a host's late metals, and plane waves that fade out around 390 eV. r²SCAN's energies are single points at those structures, on a 6×6×6 mesh (interpolated from a coarser one) with that cutoff at 510 eV and a search for lower electronic and magnetic states, and are extrapolated from a smearing of 0.1 eV to none. PBEsol, RPBE and optB86b-vdW gave single points on the coarse mesh, with spin only where r²SCAN has moments and with those structures stretched to each one's own lattice, and take r²SCAN's correction for the mesh.", "definitions": "A solution energy is that of putting one guest atom in the crystal, and is positive where that costs energy. The guest comes from body-centred cubic Li. A removed host atom goes to a reservoir at either of two limits. Each is where the host meets that pure element (body-centred cubic V; N₂ gas) or, if that comes first, where the other element's vacancies cost nothing. Each method has its own limits, which are named as in r²SCAN. These are outer bounds, which ignore antisites, the host's other compounds and any that the guest would form. A relaxation volume is by how much the defect would swell the crystal at a fixed shape (which the bulk modulus also assumes), from the cell's pressure. The strain energy is roughly what that swelling would take off the solution energy, and hasn't been taken off. A route's highest saddle includes the making of any vacancy, and so is its activation energy in equilibrium, along its easiest direction. Routes and sites that aren't listed aren't compared, and may be lower.", "known_errors": "These solution energies haven't been checked against measurements. Interstitials' barriers in compounds haven't been checked against measurements. In compounds, activation energies were on average 51% off the measured ones, and 9 of 10 were too high. That misses our mark for the values. In tests, a final mesh 1.6 times as dense moved 9 solution energies by 0.03 eV on average (0.9% of their size, and 0.06 eV at most). Cells of twice the size moved 15 solution energies by 0.05 eV on average (1.4% of their size, and 0.19 eV at most). VASP in our DFT code's place moved 9 solution energies by 0.01 eV on average (0.3% of their size, and 0.03 eV at most).", "doubts": ["Some of these results are doubtful; see the notes after them."], "host": {"name": "V₂N", "structure": "ε-Fe₂N type, a hexagonal metal with half its octahedral holes filled", "space_group": "P-31m (162)", "r²SCAN lattice constants, Å": [4.876, 4.876, 4.515], "r²SCAN bulk modulus, GPa": 287, "supercell": "108 sites, at least 10.75 Å from their images", "formation energy, eV per atom": {"r²SCAN": -1.1, "PBEsol": -1.12, "RPBE": -0.85, "optB86b-vdW": -1.1}, "r²SCAN mean Bader charges, e": {"V": 0.89, "N": -1.79}, "r²SCAN chemical potentials, in eV from the pure elements'": {"V-rich": {"V": 0.0, "N": -3.29}, "N-rich": {"V": -1.64, "N": 0.0}}}, "sites": {"on the V site": {"solution energy, eV": {"against pure V": {"r²SCAN": 1.23, "PBEsol": 1.35, "RPBE": 1.11, "optB86b-vdW": 1.26}, "V-rich": {"r²SCAN": 1.23, "PBEsol": 1.35, "RPBE": 1.11, "optB86b-vdW": 1.26}, "N-rich": {"r²SCAN": -0.41, "PBEsol": -0.33, "RPBE": -0.17, "optB86b-vdW": -0.38}}, "agreement": "r²SCAN, PBEsol, RPBE and optB86b-vdW put its value against pure V from 1.11 to 1.35 eV, a spread of 20% of r²SCAN's value.", "in r²SCAN": {"guest's nearest atoms' distances, Å": {"N": [1.99, 1.99, 2.0]}, "guest's Bader charge, e": 0.85, "guest's Bader volume, Å³": 2.7, "guest's moment, μB": 0.0, "relaxation volume, Å³": -0.6, "those distances in the perfect crystal, Å": {"N": [1.98, 1.98, 1.98]}, "guest's distance from the site, Å": 0.04, "largest move of a host atom, Å": 0.11, "strain energy of the fixed cell, eV": 0.0, "atoms around the guest (x y z from it, Å)": "N 1.64 0.01 -1.13; N -0.83 -1.41 -1.13; N -0.82 1.42 1.14; V -1.62 -0.01 2.22; V 0.82 1.39 2.22; V 0.80 -1.39 -2.23; V -0.06 -2.80 0.01; V 2.45 -1.35 0.01; V -2.43 -1.40 0.02; V 2.43 1.41 0.02; V -1.63 -0.06 -2.29; V 0.87 1.38 -2.29; V -2.46 1.42 0.06; V 0.00 2.84 0.06; V 0.83 -1.44 2.35; N 1.60 -2.78 1.12; N -3.24 0.01 -1.11; N 1.61 2.81 -1.11"}}, "added, as an interstitial": {"solution energy, eV": {"r²SCAN": 3.85, "PBEsol": 3.77, "RPBE": 3.79, "optB86b-vdW": 3.63}, "agreement": "r²SCAN, PBEsol, RPBE and optB86b-vdW put it from 3.63 to 3.85 eV, a spread of 6% of r²SCAN's value.", "in r²SCAN": {"form": "The guest lies off the sites, 2.0 Å from the nearest.", "guest's nearest atoms' distances, Å": {"V": [2.17, 2.17, 2.17, 2.18, 2.18, 2.18], "N": [2.17, 2.19]}, "guest's Bader charge, e": 0.74, "guest's Bader volume, Å³": 2.4, "guest's moment, μB": 0.0, "relaxation volume, Å³": 5.5, "atoms around the guest (x y z from it, Å)": "V -0.89 -1.55 -1.22; V -0.89 1.55 -1.22; N 0.00 0.00 -2.17; V 1.79 0.00 -1.22; V 0.89 -1.54 1.25; V -1.78 0.00 1.25; V 0.89 1.55 1.24; N 0.00 0.00 2.19; N -2.46 -1.42 0.01; N 0.00 -2.84 0.01; N -2.46 1.42 0.01; N 2.46 -1.42 0.01; N 0.00 2.84 0.01; N 2.46 1.42 0.01; V 1.62 -2.81 -1.13; V -3.24 0.00 -1.13; V 1.62 2.81 -1.13; V -1.62 -2.81 1.15; V -1.62 2.81 1.15; V 3.25 0.00 1.15", "strain energy of the fixed cell, eV": 0.02}}}, "compared": {"V-rich": {"lowest of these sites": {"r²SCAN": "V site", "PBEsol": "V site", "RPBE": "V site", "optB86b-vdW": "V site"}, "each route's highest saddle over the guest on its lowest site, eV": {"as an interstitial": {"r²SCAN": 3.59, "PBEsol": 3.55, "RPBE": 3.64, "optB86b-vdW": 3.46}, "by V vacancies": {"r²SCAN": 5.21, "PBEsol": 5.58, "RPBE": 4.89, "optB86b-vdW": 5.35}}, "lowest of these routes": {"r²SCAN": "as an interstitial", "PBEsol": "as an interstitial", "RPBE": "as an interstitial", "optB86b-vdW": "as an interstitial"}}, "N-rich": {"lowest of these sites": {"r²SCAN": "V site", "PBEsol": "V site", "RPBE": "V site", "optB86b-vdW": "V site"}, "each route's highest saddle over the guest on its lowest site, eV": {"as an interstitial": {"r²SCAN": 5.24, "PBEsol": 5.24, "RPBE": 4.92, "optB86b-vdW": 5.1}, "by V vacancies": {"r²SCAN": 3.57, "PBEsol": 3.9, "RPBE": 3.62, "optB86b-vdW": 3.7}}, "lowest of these routes": {"r²SCAN": "by V vacancies", "PBEsol": "by V vacancies", "RPBE": "by V vacancies", "optB86b-vdW": "by V vacancies"}}}, "notes_on_the_results": {"doubts": ["The route by V vacancies has doubts, which its own record lists."]}, "run_times": ["r²SCAN relaxation of the perfect supercell, in our DFT code (108 atoms): 55 s on 16 vCPUs (AMD EPYC).", "r²SCAN single points at the full cutoff, on the fine mesh with a search for lower electronic states, and on the coarse mesh, in our DFT code (108 atoms): 657 s on 16 vCPUs (AMD EPYC).", "single points in PBEsol, RPBE, optB86b-vdW, in our DFT code (108 atoms): 103 s on 8 vCPUs (AMD EPYC).", "relaxations of a reference crystal or molecule in each functional, in our DFT code, 8 runs (1 to 9 atoms): 4 to 49 s each on 8 vCPUs (AMD EPYC).", "a search for single sites' forms with the learned potential PET-MAD-S 1.6, which only proposes structures (108 atoms): 158 s on 4 vCPUs (AMD EPYC).", "r²SCAN relaxations of one site, in our DFT code (108 atoms): 78 s on 8 vCPUs (AMD EPYC 9755).", "r²SCAN single points at the full cutoff, on the fine mesh with a search for lower electronic states, and on the coarse mesh, in our DFT code, 3 runs (108 to 109 atoms): 35 to 41 s each on one H100.", "single points in PBEsol, RPBE, optB86b-vdW, in our DFT code, 2 runs (108 to 109 atoms): 10 to 14 s each on one H100.", "a search for forms and paths with the learned potential PET-MAD-S 1.6, which only proposes structures (109 atoms): 1,013 s on 8 vCPUs (AMD EPYC).", "a stretch of the search for the lowest path, which is many r²SCAN relaxations and elastic bands, in our DFT code (109 atoms): 211 s on one H100."]}